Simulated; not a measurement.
{"title": "Infrared bands before and after a step. First ligand exchange, on hydroxylated MgO(111), with 13.1 bridging OH per nm²: HfCl₄ binds at O–H and loses Cl as HCl", "sort": "first ligand exchange", "process": "Steps of this sort occur in a precursor's half-cycle of atomic layer deposition. These molecules and this surface are one of many combinations that were calculated for comparison, and need not be a working process.", "equation": "O–H* + HfCl₄ → O–HfCl₃* + HCl", "notation": "A star marks what is bound to the surface.", "surface": "hydroxylated MgO(111), with 13.1 bridging OH per nm²", "molecules": ["HfCl₄, hafnium tetrachloride", "HCl, hydrogen chloride"], "series": [{"series": "on several surfaces: HfCl₄ binds at X–H and loses Cl as HCl", "what_changes": "the surface", "here": "hydroxylated MgO(111), with 13.1 bridging OH per nm²"}, {"series": "on hydroxylated MgO(111), with 13.1 bridging OH per nm²: MCl₄ binds at O–H and loses Cl as HCl", "what_changes": "the central atom M", "here": "Hf"}, {"series": "on hydroxylated MgO(111), with 13.1 bridging OH per nm²: HfL₄ binds at O–H and loses L as HL", "what_changes": "the ligand L", "here": "Cl"}], "method": {"structures": "The slab was cut from the bulk crystal, with 3 layers of Mg, of which the lowest is held. Both its outer planes are of OH. The cell has r²SCAN+rVV10's own lattice constants. A learned potential (or in a few steps a rule) proposed the step's product, and r²SCAN+rVV10 in our DFT code relaxed it and the surface before the step. Lower forms may exist. The periodic cell is 10.28 by 10.28 Å at 120°, with about 10 Å of vacuum along z. For this record each method relaxed all but the 36 held atoms again, in that same cell, by our quasi-Newton optimiser on VASP's forces, to 0.015 eV/Å unless a doubt says otherwise.", "dft": "Plane-wave PAW DFT in VASP 6.6.1, with a cutoff of 520 eV, the Γ point alone, Gaussian smearing of 0.01 eV, a dipole correction, and no spin unless a note says so. A value is r²SCAN+rVV10's unless it names another method.", "vibrations": "Each method's force constants are from central differences of its forces, at ±0.03 Å, or ±0.015 Å for an H on C, N, O, F or another H. Only the atoms whose positions are listed move: the added and the reacting groups, some other groups whose bond to H the step stretches, shortens or turns, and some of the atoms that hold them. The others are held in place, and atoms that a translation of the slab relates share their constants.", "bands": "A band gathers nearby modes with one assignment, and gives their summed intensity and their mean wavenumber, weighted by the intensities of r²SCAN+rVV10's modes. Another method's modes, and those with every moving H replaced by D, are matched by overlap, and left out where that is poor. Modes under 300 cm⁻¹ aren't given, nor the slab's own, nor most that are dark because like groups move out of phase. A band's coupling is the kinetic energy that the held neighbours would have as free masses, as a share of its own. It's stated from 4%, where the band is less sure, and the band is left out from 8%, or from 30% for a ligand's own motion. Some that are given still lie among the slab's own phonons, and would mix with them.", "assignments": "Our code makes the assignments, by each bond's share of the potential energy and the bends' kinetic energies. Shares are rough for bends, and for bonds in a ring or a bridge, so a name with a share under half is unsure too. “On” lists a group's bonded neighbours, and a dash says nothing of a bond's order. Symmetric and antisymmetric compare a bridge's bonds to like atoms, and otherwise the like bonds of the atom that is named first. A skeletal bend changes the directions of the named atom's bonds to heavy atoms. Its share is scaled down above 1100 cm⁻¹, where such motion is mostly recoil. A group is called hydrogen-bonded if its H points towards a C, N, O or F within 2.2 Å, and weakly so within 2.6 Å. Those limits are 2.3 and 2.9 Å for a heavier chalcogen or halogen, and 1.8 and 2.05 Å for a hydride. A force constant is the Cartesian one between the bond's two atoms, along the bond, and not a valence one.", "intensities": "An intensity is the usual double-harmonic one, per mole of cells, for only the named directions of the field. The normal one is from the slope of the whole cell's dipole, so it includes the slab's screening, and is that for a field in the vacuum. That slope is found from the forces in fields of ±0.1 V/Å in PBEsol, and otherwise from the displacements. The in-plane one sums both directions, from PBEsol's Born charges by perturbation theory, with no dipole correction. These are rough on so few k-points, and what their sum misses zero by is taken off the slab's own heavy atoms.", "anharmonicity": "“With anharmonicity” is an estimate for stretches of H, which takes each bond as a Morse oscillator whose exponent is from DFT's forces at ±0.06 Å, with one exponent for all of a carbon's H. It's rough for hydrogen-bonded groups."}, "known_errors": ["Against 27 measured bands of groups on oxides and nitrides, mostly as powders or films, r²SCAN+rVV10's wavenumbers (with anharmonicity for stretches of H, and otherwise harmonic) are a median 1.5% off, or 27 cm⁻¹, with 11 too high. 25 are within 6%, and the worst is 9% off. Of 24 differences of 20 cm⁻¹ or more between like bands, 19 have the right sign, and their median error is 60%. 2 more measured bands couldn't be matched with a calculated one. 1 hadn't finished, and couldn't turn the verdict. That missed our marks, which were a median of 2.5%, nine in ten within 6%, four signs in five, and differences to 50%.", "Intensities weren't checked on surfaces. In 21 measured bands of 8 small gases, r²SCAN+rVV10's are a median 18% off, and lie between 0.7 and 1.6 times the measured ones, which are themselves unsure by 10 to 20%.", "On 10 structures, letting one more shell of atoms move moved the bands above 1200 cm⁻¹ by a median of under 0.1% (at most 0.9%), and moved or split the lower ones by a median 0.7% (at most 7.4%). The former's intensities of over 10 km/mol changed by a median of under 1% (at most 87%).", "On 10 structures, a cutoff of 800 eV with finer grids (or on a metal a finer k-mesh and semicore shells) moved the bands above 1200 cm⁻¹ by a median 0.4% (at most 0.9%), and moved or split the lower ones by a median 0.2% (at most 2.1%). The former's intensities of over 10 km/mol changed by a median 3% (at most 25%).", "Wavenumbers are unscaled, and are for this one structure at rest, with its periodic images moving in phase. Overtones, Fermi resonances, line widths, temperature, other conformers and sites, and coupling to groups that are held are all left out."], "before_the_step": {"moving_atoms": "H₆O₆", "modes_given": "6 of 36", "bands": [{"assignment": "O–H stretch of OH on three Mg", "at": "O85 O90 O91 O92 O94 O95", "modes": 6, "harmonic_per_cm": {"r²SCAN+rVV10": 3903, "rev-vdW-DF2": 3778, "PBEsol": 3822}, "range_per_cm": [3899, 3904], "with_anharmonicity_per_cm": 3715, "harmonic_with_D_per_cm": 2842, "in_plane_intensity_km_per_mol": {"PBEsol": 0.0}, "bond_Å": {"r²SCAN+rVV10": 0.954, "rev-vdW-DF2": 0.964, "PBEsol": 0.963}, "force_constant_eV_per_Å2": 52.6}], "strongest_left_out_for_their_coupling": ["antisymmetric Mg–O stretch of OH on three Mg", "bend of OH on three Mg", "symmetric Mg–O stretch of OH on three Mg", "Mg–O stretch of OH on three Mg"], "agreement": "rev-vdW-DF2's wavenumbers lie a mean 3.2% below r²SCAN+rVV10's. PBEsol's wavenumbers lie a mean 2.1% below r²SCAN+rVV10's.", "positions_Å": "O85 -1.71 5.93 12.68; O90 -6.85 2.96 12.68; O91 -6.85 5.93 12.68; O92 -6.85 8.90 12.68; O94 -4.28 4.45 12.68; O95 -4.28 7.41 12.68; H97 -1.72 5.93 13.64; H102 -6.86 2.96 13.64; H103 -6.85 5.93 13.64; H104 -6.85 8.89 13.64; H106 -4.29 4.44 13.64; H107 -4.29 7.41 13.64"}, "after_the_step": {"moving_atoms": "HfMg₆H₅O₆Cl₃", "modes_given": "15 of 63", "bands": [{"assignment": "O–H stretch of hydrogen-bonded OH on three Mg", "at": "O85 O90 O92", "modes": 3, "harmonic_per_cm": {"r²SCAN+rVV10": 3716, "rev-vdW-DF2": 3580, "PBEsol": 3550}, "range_per_cm": [3711, 3723], "by_field_per_cm": {"normal": 3722, "in_plane": 3713}, "with_anharmonicity_per_cm": 3506, "harmonic_with_D_per_cm": 2706, "bond_Å": {"r²SCAN+rVV10": 0.964, "rev-vdW-DF2": 0.975, "PBEsol": 0.978}, "force_constant_eV_per_Å2": 47.6, "hydrogen_bond": "2.26 Å from H to Cl"}, {"assignment": "O–H stretch of weakly hydrogen-bonded OH on Hf and three Mg", "at": "O91 O95", "modes": 2, "harmonic_per_cm": {"r²SCAN+rVV10": 3681, "rev-vdW-DF2": 3552, "PBEsol": 3543}, "range_per_cm": [3678, 3682], "with_anharmonicity_per_cm": 3487, "harmonic_with_D_per_cm": 2679, "bond_Å": {"r²SCAN+rVV10": 0.969, "rev-vdW-DF2": 0.979, "PBEsol": 0.981}, "force_constant_eV_per_Å2": 46.2, "hydrogen_bond": "2.39 Å from H to O"}, {"assignment": "bend of OH on Hf and three Mg", "at": "O91 O95", "modes": 1, "harmonic_per_cm": {"r²SCAN+rVV10": 901, "rev-vdW-DF2": 870, "PBEsol": 845}, "harmonic_with_D_per_cm": 649}, {"assignment": "bend of OH on Hf and three Mg", "at": "O91 O95", "modes": 1, "harmonic_per_cm": {"r²SCAN+rVV10": 860, "rev-vdW-DF2": 828, "PBEsol": 795}, "harmonic_with_D_per_cm": 627, "normal_intensity_km_per_mol": {"r²SCAN+rVV10": 0.0, "rev-vdW-DF2": 0.1, "PBEsol": 0.0}}, {"assignment": "bend of OH on three Mg", "at": "O85 O90 O92", "share_percent": 79, "modes": 4, "harmonic_per_cm": {"r²SCAN+rVV10": 745, "rev-vdW-DF2": 736, "PBEsol": 746}, "range_per_cm": [736, 753], "by_field_per_cm": {"normal": 750, "in_plane": 744}, "harmonic_with_D_per_cm": 558}, {"assignment": "Hf–O stretch of O on Hf and three Mg", "at": "O94", "share_percent": 33, "mixed_with": "Mg–O stretch of O on Hf and three Mg (30%); skeletal bend at Mg on six O (20%)", "modes": 1, "harmonic_per_cm": {"r²SCAN+rVV10": 712, "rev-vdW-DF2": 697, "PBEsol": 705}, "bond_Å": {"r²SCAN+rVV10": 1.93, "rev-vdW-DF2": 1.938, "PBEsol": 1.929}, "force_constant_eV_per_Å2": 19.7}, {"assignment": "bend of OH on three Mg", "at": "O85 O90", "coupling_percent": 5, "modes": 2, "harmonic_per_cm": {"r²SCAN+rVV10": 690, "rev-vdW-DF2": 685, "PBEsol": 695}, "range_per_cm": [684, 692], "harmonic_with_D_per_cm": 530}, {"assignment": "symmetric Hf–Cl stretch of Cl on Hf", "at": "Cl110 Cl112", "share_percent": 57, "mixed_with": "motion of the slab's own bonds (29%)", "coupling_percent": 23, "modes": 1, "harmonic_per_cm": {"r²SCAN+rVV10": 320, "rev-vdW-DF2": 311, "PBEsol": 313}, "harmonic_with_D_per_cm": 319, "bond_Å": {"r²SCAN+rVV10": 2.409, "rev-vdW-DF2": 2.418, "PBEsol": 2.407}, "force_constant_eV_per_Å2": 9.1}], "strongest_left_out_for_their_coupling": ["bend of OH on Hf and three Mg", "Mg–O stretch of OH on three Mg", "antisymmetric Mg–O stretch of OH on three Mg", "antisymmetric Hf–Cl stretch of Cl on Hf", "antisymmetric Mg–O stretch of OH on Hf and three Mg", "symmetric Mg–O stretch of OH on Hf and three Mg"], "agreement": "rev-vdW-DF2's wavenumbers lie a mean 2.6% below r²SCAN+rVV10's, and it agrees on the order of 10 of 10 pairs of bands 20 to 200 cm⁻¹ apart. PBEsol's wavenumbers lie a mean 3.0% below r²SCAN+rVV10's, and it agrees on the order of 10 of 10 pairs of bands 20 to 200 cm⁻¹ apart.", "positions_Å": "Mg75 -3.40 8.90 11.57; Mg77 -8.58 5.90 11.57; Mg79 -6.01 4.41 11.55; Mg80 -6.01 7.44 11.57; Mg82 -3.46 3.01 11.68; Mg83 -3.38 5.92 11.55; O85 -1.71 5.94 12.63; O90 -6.86 2.96 12.63; O91 -6.73 5.93 12.87; O92 -6.84 8.87 12.66; O94 -4.37 4.59 12.74; O95 -4.35 7.31 12.87; H97 -1.84 5.91 13.58; H102 -6.77 3.06 13.58; H103 -7.34 6.36 13.49; H104 -6.78 8.77 13.61; H107 -4.41 8.05 13.49; Hf109 -4.98 5.64 14.24; Cl110 -2.95 5.78 15.53; Cl112 -6.10 3.95 15.53; Cl113 -6.09 7.56 15.42"}, "difference_spectrum": {"about": "r²SCAN+rVV10's harmonic spectrum of the moving groups alone, after the step less before, for a field along the normal, with Gaussian lines 20 cm⁻¹ wide at half height. These are its largest peaks above 970 cm⁻¹ that come from the bands given, each as the km/mol of one line of the same height. A band that only shifts makes a loss beside a gain, though one of the two can be too low or too weak to be listed. Gases aren't included. Nor are any groups that were held, whose intensities can change by as much or more, as an adsorbate screens or turns them.", "peaks": [{"per_cm": 3903, "mostly": "O–H stretch of OH on three Mg"}, {"per_cm": 3723, "mostly": "O–H stretch of hydrogen-bonded OH on three Mg"}, {"per_cm": 3682, "mostly": "O–H stretch of weakly hydrogen-bonded OH on Hf and three Mg"}], "held_groups": "By PBEsol's forces in fields of ±0.1 V/Å, and with each bond as a local mode, the held bonds' stretches' summed normal intensity goes from 14 to 51 km/mol for 6 O–H."}, "run_times": ["r²SCAN+rVV10 relaxation in VASP, after a rough warm-up in PBEsol, 2 runs (108 to 111 atoms): 1,248 to 2,110 s each on 16 vCPUs (AMD EPYC).", "r²SCAN+rVV10 force constants and dipole derivatives by finite differences in VASP, after a rough warm-up in PBEsol, 5 runs (108 to 111 atoms): 4,035 to 16,101 s each on 16 vCPUs (AMD EPYC).", "rev-vdW-DF2 relaxation in VASP, after a rough warm-up in PBEsol, 2 runs (108 to 111 atoms): 423 to 1,133 s each on 16 vCPUs (AMD EPYC).", "rev-vdW-DF2 force constants and dipole derivatives by finite differences in VASP, after a rough warm-up in PBEsol, 5 runs (108 to 111 atoms): 1,449 to 8,661 s each on 16 vCPUs (AMD EPYC, Intel Xeon).", "PBEsol relaxation in VASP, after a rough warm-up in PBEsol, 2 runs (108 to 111 atoms): 268 to 551 s each on 16 vCPUs (AMD EPYC, Intel Xeon).", "PBEsol force constants and dipole derivatives by finite differences in VASP, after a rough warm-up in PBEsol, 5 runs (108 to 111 atoms): 609 to 3,166 s each on 16 vCPUs (AMD EPYC, Intel Xeon).", "PBEsol Born charges by perturbation theory in VASP, after a rough warm-up in PBEsol, 2 runs (108 to 111 atoms): 1,663 to 10,466 s each on 16 vCPUs (AMD EPYC).", "PBEsol forces in two fields along the normal in VASP, after a rough warm-up in PBEsol, 2 runs (108 to 111 atoms): 341 to 375 s each on 16 vCPUs (AMD EPYC)."]}